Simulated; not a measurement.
{"formula": "Na4AgBr5", "space_group": "R-3m", "property": "effective masses", "method": {"name": "r²SCAN+rVV10 without spin–orbit coupling or phonons, as the bare bands' conductivity masses, averaged over each edge's carriers at 300 K", "program": "The DFT code and BoltzTraP2 26.3.1", "known_error": "In our tests against HSE06 with spin–orbit coupling, r²SCAN's mean masses were 8% off for the electrons of 12 semiconductors and 13% off for the holes of nine, which were mostly too light."}, "notes": ["A carrier's mass is the harmonic mean over directions.", "The distance to the next band is the least at one k-point, among the states within 0.1 eV of the edge.", "Spin–orbit coupling splits a degenerate valence top, and can make the holes' density-of-states mass lighter.", "Values are capped at 50 mₑ. A heavier mass is only rough, and the interpolation's noise can make it far too light.", "Coordinates of k are in the reciprocal axes of the conventional cell.", "The remaining notes are on the crystal's structure and ground state.", "r²SCAN+rVV10 puts Cu's and Ag's filled d levels too high, so such a compound's gap is typically 1 to 2 eV too narrow, and can close."], "values": {"electron_mass_mₑ": 0.4, "electron_masses_by_direction_mₑ": {"in the ab plane": 0.33, "along c": 0.69}, "electron_density_of_states_mass_mₑ": 0.4, "effective_density_of_conduction_states_at_300_K_per_cm3": 6.3e+18, "conduction_bottom_at": "Γ", "distance_to_the_next_conduction_band_eV": 1.0, "hole_mass_mₑ": 3.0, "hole_masses_by_direction_mₑ": {"in the ab plane": 2.0, "along c": "over 50"}, "hole_density_of_states_mass_mₑ": 4.8, "effective_density_of_valence_states_at_300_K_per_cm3": 2.7e+20, "valence_top_at": "zone-boundary point k = (0, 0, 1.5)", "distance_to_the_next_valence_band_eV": 0.0}, "structure": {"cell": {"a": 4.157, "c": 50.525}, "sites": [["Na", "6c", 0, 0, 0.2004], ["Na", "6c", 0, 0, 0.3987], ["Ag", "3a", 0, 0, 0], ["Br", "3b", 0, 0, 0.5], ["Br", "6c", 0, 0, 0.0991], ["Br", "6c", 0, 0, 0.3016]], "relaxed_in": "r²SCAN+rVV10", "starting_structure": "a calculated one from the Alexandria database"}, "ground_state": {"method": "r²SCAN+rVV10", "program": "dft", "energy_above_hull_meV_per_atom": 6, "magnetic_order": "none"}, "notes_on_the_results": {"notes": ["The valence band comes within 0.02 eV of its top at Γ too.", "Holes, whose edge lies at the zone-boundary point k = (0, 0, 1.5): 1.98 mₑ in the ab plane and 5300 along c, with a harmonic mean of 2.98. Their band comes within 0.02 eV of that edge at Γ, where the gap counts as direct. Their density-of-states mass, with all bands and valleys, is 4.83 mₑ. Two bands meet at the edge, to within 5 meV."]}, "run_times": {"this_property": ["r²SCAN+rVV10 single point with band energies, 3 runs (10 atoms, 49 k-points): from 6 s (bands at 1 k-point) to 20 s (bands at 44 k-points) on 4 vCPUs (Intel Xeon), summing to 39 s.", "r²SCAN+rVV10 single point with band energies, 4 runs (10 atoms, 49 k-points): from 9 s (bands at 117 k-points) to 18 s (bands at 137 k-points) on 16 vCPUs (Intel Xeon), summing to 49 s.", "BoltzTraP2, band interpolation and Boltzmann transport (10 atoms, 3 bands, 302 irreducible k-points): 10 s on 4 vCPUs (AMD EPYC).", "Together these used 16 vCPU-minutes."]}}